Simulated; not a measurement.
{"property": "adsorption energy", "adsorbate": "ZrCl4", "adsorbate_name": "zirconium tetrachloride", "adsorbate_formula": "Cl4Zr", "surface": "bare ZrN(100)", "series": ["Adsorption of the compounds MCl4 on bare ZrN(100), changing the central atom M", "Adsorption of ZrCl4 on the bare (100) faces of cubic nitrides and carbides, changing the compound"], "definition": "The energy of the slab with one adsorbate, less those of the relaxed clean slab and the free adsorbate, so that a negative one means binding. It has no zero-point, thermal or spin–orbit term.", "method": "Plane-wave PAW DFT, with a dipole correction and Gaussian smearing of 0.2 eV, extrapolated to none. r²SCAN+rVV10 relaxed the slabs at a cutoff of 570 eV with a shifted 2×2 mesh, and their energies are single points with a Γ-centred 3×3 mesh. rev-vdW-DF2 and vdW-DF2 each relaxed the lowest structure and its references again, with no search of its own (so a looser form may be lower in it) and with the slab scaled to its own lattice, at 510 eV (570 for vdW-DF2). The free adsorbate is in a box, at Γ with 0.01 eV of smearing. The DFT code's cutoffs are the middle of a smooth edge, and its single points have its search for lower electronic states. The slab's runs have no spin.", "slab": "The slab was cut from the bulk crystal, with 4 atomic layers. The lowest 2 are held at the bulk's places. Its cell has 52 Zr and 52 N, and one adsorbate on one side, which is 0.73 per nm².", "search": "The learned potential PET-MAD with D3 and another learned potential proposed poses from 208 starts and 48 further moves. DFT took a few steps in 3 trials, and went on to relax 1. The search was for the whole molecule, and didn't look for its reactions, whose products may lie much lower. Starts were put in contact, so a barrier may lie between the gas and a structure here.", "known_errors": "Against 5 measured energies of small molecules on RuO₂, IrO₂ and TiN, r²SCAN+rVV10 failed our check. It missed them by 0.47 eV on average (41% of their mean), mostly binding too strongly. The other methods' errors in the energies were 31% in rev-vdW-DF2, 17% in vdW-DF2 and 36% in RPBE. None of those adsorbates had Cl or Zr. Against the RPA on its own structures, on Cu, Ru, Mo and TiN, r²SCAN+rVV10 bound molecules more strongly by 0.42 eV on average (44%, in 38 cases), and atoms and radicals by 0.45 eV (12%, in 17). rev-vdW-DF2 did so by 21% and 13%. In 70 random cases, two searches that were at least as thorough as this one differed by over 0.05 eV in five (by up to 1.2 eV, or about 50%), and in a sixth only one of them found a minimum with the molecule whole. So a lower structure is missed in a few per cent or more. In 25 cases, 1.3 to 2 times the area moved the energy by 0.02 eV on average (1%), and 0.19 at most. On ten metallic faces two more held layers moved CO's and O's energies by 0.06 eV on average (2%), and by 0.13 at most.", "adsorption_energy_eV": {"r²SCAN+rVV10": -5.3, "rev-vdW-DF2": -4.72, "vdW-DF2": -4.11}, "agreement": "The 3 functionals agree on the sign. They span 1.19 eV, or 22% of r²SCAN+rVV10's value.", "log10_of_the_desorption_rate_per_s": {"about": "Only an estimate, which takes the binding energy for the barrier. Its prefactor of 1e16 per second is assumed, and could be off by two or three powers of ten. Each 0.1 eV of error in the energy is about another, and r²SCAN+rVV10 mostly binds too strongly, so the true rate is probably higher, and may lie outside the range. A reaction may come first.", "150 °C": {"r²SCAN+rVV10": -47, "range_over_the_functionals": [-47, -33]}, "300 °C": {"r²SCAN+rVV10": -31, "range_over_the_functionals": [-31, -20]}}, "in_r²SCAN+rVV10": {"geometry": {"about": "A bond here is a distance within 0.4 Å of the sum of two covalent radii, or 0.3 Å with H.", "binding": "Its Zr is bonded to 1 N of the surface; 4 of its Cl are each bonded to 1 Zr of the surface.", "bonds_to_the_surface": {"adsorbate Zr (which had bonds to 4 Cl) to surface N (which had bonds to 5 Zr)": {"ang": [2.15], "bond_index_ICOBI": [0.74]}, "adsorbate Cl (which had bonds to 1 Zr) to surface Zr (which had 5 N among its neighbours)": {"ang": [2.63, 2.63, 2.64, 2.64], "bond_index_ICOBI": [0.4, 0.4, 0.4, 0.4]}}, "height_of_its_lowest_Zr_over_the_outermost_N_and_Zr_ang": 2.26, "its_most_changed_bonds_free_and_adsorbed_ang": {"Zr–Cl": [[2.323, 2.535], [2.323, 2.534], [2.323, 2.532], [2.324, 2.533]]}, "largest_move_in_the_slab_but_for_H_ang": {"Zr": 0.16}, "shortest_distance_to_its_periodic_images_ang": 6.85}, "parts_of_the_energy_eV": {"straining_the_slab": 0.74, "straining_the_adsorbate": 2.9, "joining_the_two_in_those_shapes": -8.94}, "rVV10's_term_within_the_whole_eV": -0.66, "bader_charges_e": {"net_on_the_adsorbate's_atoms": -1.11, "at_its_closest_bonds_before_and_after": {"adsorbate Zr (which had bonds to 4 Cl)": [2.35, 1.88], "surface N (which had bonds to 5 Zr)": [-1.93, -2.05], "adsorbate Cl (which had bonds to 1 Zr)": [-0.59, -0.75], "surface Zr (which had 5 N among its neighbours)": [1.99, 2.01]}}, "dipole_of_the_free_adsorbate_debye": 0.01, "work_function_clean_and_covered_eV": [2.29, 3.26], "d_band_centre_of_the_clean_site_from_the_fermi_level_eV": {"Zr": 1.4}, "vibrations": {"about": "Harmonic and unscaled. The slab is fixed but for atoms bonded to the adsorbate (unless 6.5 or more times as heavy as their partner), so some modes are partly the slab's. The zero-point change is with all of it fixed. The adsorbed list has only modes with over 12% of their kinetic energy on the adsorbate, so it may lack the Zr–N stretching against the surface, in which mostly the slab's lighter atom moves. Modes against the surface are rough, and those under 100 cm⁻¹ aren't listed.", "free_per_cm": [425, 423, 422, 373, 105, 104, 104], "adsorbed_per_cm": [301, 300, 293, 265, 217, 217, 213, 198, 197, 183, 161, 155, 155, 136, 133, 121, 121], "change_of_zero_point_energy_on_adsorption_eV": 0.03}, "structure": {"about": "In Å, from the slab's nearest atom, with z along the outward normal.", "cell_ang": [[11.67, 0.0, 0.0], [0.0, 11.67, 0.0], [0.0, 0.0, 28.0]], "adsorbate": ["Zr 0.00 0.00 2.15", "Cl 2.45 0.50 2.59", "Cl -0.50 2.45 2.59", "Cl 0.50 -2.45 2.59", "Cl -2.44 -0.50 2.59"], "nearest_atoms_of_the_slab": ["N 0.00 0.00 0.00", "Zr 2.28 0.46 -0.04", "Zr 0.46 -2.28 -0.04", "Zr -2.28 -0.46 -0.04", "Zr -0.46 2.28 -0.04", "N 0.91 -4.52 -0.09", "N -4.52 -0.91 -0.09", "N -0.90 4.52 -0.09", "N 4.52 0.91 -0.09", "N 2.72 -1.81 -0.11", "N -1.81 -2.72 -0.11", "N 1.81 2.72 -0.11", "N -2.72 1.81 -0.11"]}}, "as_the_other_functionals_relaxed_it": {"rev-vdW-DF2": {"lattice_longer_by_percent": 0.0, "bond_from_its_Zr_to_N_ang": 2.14}, "vdW-DF2": {"lattice_longer_by_percent": 2.4, "bond_from_its_Zr_to_N_ang": 2.18}}, "orbital_levels_from_the_vacuum_eV": {"about": "An empty level within 1.2 eV of the vacuum is left out.", "r²SCAN+rVV10": {"free_adsorbate": {"highest_filled": -8.67, "lowest_empty": -3.37}}}, "runs_below": "They are those on the slab with its adsorbate, and any that ran out of memory. The references' had like inputs, and are left out with their warnings. The first steps were stopped after six on purpose, which the DFT code can call a failure.", "run_times": ["relaxations with a learned potential, and not DFT (109 atoms): 31 s on one shared H100.", "search for poses with the learned potential PET-MAD-S 1.6.0 and D3 (109 atoms): 895 s on 16 vCPUs (AMD EPYC).", "r²SCAN+rVV10 first steps from several poses in the DFT code (109 atoms): 743 s on 8 vCPUs (AMD EPYC).", "r²SCAN+rVV10 forces at displaced structures, for vibrations, in the DFT code (109 atoms): 4,823 s on 8 vCPUs (AMD EPYC).", "r²SCAN+rVV10 single point (109 atoms): 745 s on 16 vCPUs (Intel Xeon).", "rev-vdW-DF2 relaxation (109 atoms): 241 s on 8 vCPUs (AMD EPYC).", "rev-vdW-DF2 single point (109 atoms): 79 s on 16 vCPUs (AMD EPYC).", "vdW-DF2 relaxation (109 atoms): 360 s on 8 vCPUs (AMD EPYC).", "vdW-DF2 single point (109 atoms): 74 s on 16 vCPUs (AMD EPYC)."]}